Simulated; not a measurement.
{"formula": "NiAu2Zn", "space_group": "P4mm", "property": "electric field gradients and quadrupole couplings", "method": {"name": "r²SCAN", "program": "dft", "known_error": "In our tests on 74 crystals, 83 quadrupole couplings of various elements lay typically 10% from the measured ones, and within 25% four times in five, though small ones can be far off."}, "notes": ["Spin–orbit coupling is left out, which can move the gradients at and beside Au. In our tests it moved some heavy elements' by next to nothing, and Bi's in Bi₂Se₃ by over half."], "caution": "Some of these results are doubtful; see the notes after them.", "structure": {"cell": {"a": 2.907, "c": 6.929}, "sites": [["Ni", "1a", 0, 0, 0], ["Au", "1a", 0, 0, 0.4504], ["Au", "1b", 0.5, 0.5, 0.7563], ["Zn", "1b", 0.5, 0.5, 0.194]], "relaxed_in": "r²SCAN", "starting_structure": "a calculated one from the Alexandria database"}, "values": {"sites": null}, "ground_state": {"method": "r²SCAN", "program": "dft", "energy_above_hull_meV_per_atom": 50, "magnetic_order": "none"}, "notes_on_the_results": {"notes": ["The gradients are for atoms at rest. Vzz is the tensor's principal value of largest size, in 10²¹ V/m², and η its asymmetry. C_Q is the size of eQVzz/h, for ¹⁹⁷Au, which has spin 3/2 and Q = +547 mb (Stone, IAEA, INDC(NDS)-0833, 2021). A site's number counts its element's sites in the structure's order. None is given as a value, since a gradient at Au didn't settle.", "At Au1, Vzz = +0.153 along c and η = 0, so ¹⁹⁷Au has C_Q = 2.02 MHz and its NQR line at 1.01 MHz.", "The gradient at Au2 didn't settle, since its Vzz of about +0.10 changes by 0.05 on a coarser mesh of k-points.", "By Löwdin's projections, Au1's d orbitals hold 9.78 electrons, and dxy + dx²−y² − (dxz + dyz)/2 − dz² is 0.00, with z along the axis of Vzz. These counts move charge from anions to cations, so they compare only between sites with like neighbours, and to about 0.03 electron. A positive imbalance makes Vzz more positive, but uneven p orbitals, which aren't counted, often outweigh it.", "Vzz at other sites: Ni −0.06, Zn +0.45.", "At another element's site that isn't called unsure, a coarser mesh of k-points may change the gradient by up to a quarter, or by 0.04 × 10²¹ V/m² where it is small.", "The remaining notes are on the crystal's structure and ground state.", "Another structure of this formula, one built by analogy in space group P4/mmm, lies 29 meV per atom below the crystal."]}, "run_times": {"this_property": ["r²SCAN single point with electric field gradients (4 atoms, 17,248 k-points, 800 eV cutoff): 2.7 min on 16 vCPUs (Intel Xeon).", "r²SCAN single point with electric field gradients (4 atoms, 6,400 k-points, 800 eV cutoff): 2.1 min on 4 vCPUs (Intel Xeon).", "r²SCAN single point (4 atoms, 3,584 k-points): 67 s on 4 vCPUs (Intel Xeon).", "Together these used 56 vCPU-minutes."]}}